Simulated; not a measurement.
{"formula": "Na2Cu2ZrS4", "space_group": "C2/m", "property": "orbital make-up of the electronic states", "method": {"name": "r²SCAN, with Löwdin's projections of the states", "program": "our DFT code", "known_error": "In our tests on 61 crystals, our DFT code and VASP agreed within 0.05 eV on a centre and 1 point on a share nine times in ten, but another choice of orbitals often changes a share by 10 to 60% of itself, and typically moves a centre by 0.1 eV, or by 0.3 for an early metal's d and 0.7 for a metal's p."}, "notes": ["Our DFT code projects the states on free atoms' orbitals, made orthogonal by Löwdin's method, and our own script averages over energy, so counts and shares are approximate.", "A shell's centre is the mean energy of the middle 80% of its filled states, over all its element's atoms, and its marks are the means around their 10% and 90% points. Its count includes its share of the bonds, so a formally empty shell has one too.", "Energies are from the valence-band top, and states are counted down to −12 eV, or −17 for Zr 4d and S 3p. A shell may have gaps between its marks, so its centre is a mean and needn't be a level. Weight in a distant band can pull a mark far out, and the centre too.", "The shares of the highest filled and the lowest empty state are means over any states that are degenerate with them. Those within 0.3 eV can differ, since a flatter band nearby can outweigh that state.", "The rest of the states lies in shells that aren't named, such as most elements' outer s, or in no orbital, as between the atoms. Most metals' empty p shells aren't projected on, so their neighbours' counts and shares take in part of that weight.", "The remaining notes are on the crystal's structure and ground state.", "r²SCAN puts Cu's and Ag's filled d levels too high, so such a compound's gap is typically 0.6 to 1.1 eV too narrow, and can close."], "values": {"filled_shells": {"Cu 3d": {"electrons_per_atom": 9.7, "centre_eV": -2.54, "lower_mark_eV": -4.4, "upper_mark_eV": -1.1}, "Zr 4d": {"electrons_per_atom": 2.7, "centre_eV": null, "lower_mark_eV": null, "upper_mark_eV": -1.6}, "S 3p": {"electrons_per_atom": 4.9, "centre_eV": -3.84, "lower_mark_eV": -5.6, "upper_mark_eV": -1.2}}, "shares_within_0.3_eV_of_the_valence_band_top_percent": {"S 3p": 54, "Cu 3d": 42, "Zr 4d": 3, "the rest": 2}, "shares_within_0.3_eV_of_the_conduction_band_bottom_percent": {"Zr 4d": 75, "S 3p": 14, "Cu 3d": 4, "the rest": 8}, "shares_of_the_highest_filled_state_percent": {"S 3p": 60, "Cu 3d": 39, "the rest": 1}, "shares_of_the_lowest_empty_state_percent": {"Zr 4d": 81, "S 3p": 9, "Cu 3d": 2, "the rest": 8}}, "structure": {"cell": {"a": 13.676, "b": 3.728, "c": 7.068, "beta": 112.45}, "sites": [["Na", "4i", 0.138, 0, 0.5591], ["Cu", "4i", 0.32, 0, 0.0116], ["Zr", "2a", 0, 0, 0], ["S", "4i", 0.2045, 0, 0.2008], ["S", "4i", 0.4891, 0, 0.2469]], "relaxed_in": "r²SCAN", "starting_structure": "a calculated one from the Materials Project"}, "ground_state": {"method": "r²SCAN", "program": "our DFT code", "energy_above_hull_meV_per_atom": 1, "magnetic_order": "none"}, "notes_on_the_results": {"notes": ["Part of Zr 4d lies far down, among the s bands, which pull its lower mark down to −10.7 eV, and can pull its centre too, which comes out at −4.32 eV, so neither is given as a value."]}, "run_times": {"this_property": ["Our DFT code, r²SCAN single point with density of states (9 atoms, 320 k-points, 2,304-point k-mesh for the density of states): 25 s on 16 vCPUs (AMD EPYC)."]}}